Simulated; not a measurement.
{"formula": "Ca3ScTe4", "space_group": "Cmmm", "property": "Bader charges", "method": {"name": "r²SCAN+rVV10, with Bader's analysis of the density", "program": "our DFT code", "known_error": "In our tests on over 100 crystals, our DFT code's and VASP's mean charges of an element differed by 0.01 e in the median, and by about 0.3 e at most, in perchlorates, where our DFT code's match a calculation with all the electrons."}, "notes": ["A Bader charge is not an oxidation state: in a salt it's usually smaller, and in an alloy it also counts how the atoms share the space.", "Our own script averages the atoms' charges, and gives any maximum of the density on a bond between two like atoms of a non-metal or metalloid to those atoms.", "Electrons between the atoms, as in an electride, count as an atom's unless the density has a maximum there.", "The values leave out spin–orbit coupling."], "caution": "The crystal's structure or ground state is in some doubt; see the notes after the results.", "structure": {"cell": {"a": 8.809, "b": 12.408, "c": 4.369}, "sites": [["Ca", "2a", 0, 0, 0], ["Ca", "4f", 0.25, 0.25, 0.5], ["Sc", "2b", 0.5, 0, 0], ["Te", "4h", 0.2629, 0, 0.5], ["Te", "4i", 0, 0.2572, 0]], "relaxed_in": "r²SCAN+rVV10", "starting_structure": "a calculated one from the Alexandria database"}, "values": {"mean_charges_e": {"Ca": 1.44, "Sc": 1.6, "Te": -1.48}, "mean_basin_volumes_Å3": {"Ca": 14.5, "Sc": 13.3, "Te": 45.5}}, "ground_state": {"method": "r²SCAN+rVV10", "program": "our DFT code", "energy_above_hull_meV_per_atom": 53, "magnetic_order": "ferromagnetic", "kind_of_order_is_decided_in_this_method": false}, "notes_on_the_results": {"notes": ["The remaining notes are on the crystal's structure and ground state.", "The magnetic order is undecided, since the lowest states are too close to rank with confidence. DFT often gives a metal weak moments that the real one lacks, so this one's may not be real."]}, "run_times": {"this_property": ["Our DFT code, r²SCAN+rVV10 single point with Bader charges (8 atoms, 432 k-points, spin-polarised): 46 s on 16 vCPUs (AMD EPYC)."]}}